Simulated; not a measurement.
{"formula": "MgFe2O4", "space_group": "Imma", "property": "relaxed structure and ground state", "method": {"name": "r²SCAN", "program": "ABINIT 10.8.3", "in_general": "The crystal is relaxed with density functional theory in ABINIT, a plane-wave PAW code, using r²SCAN, a meta-GGA functional, with spin. DFT starts from a learned potential's guess (PET-MAD or PET-OMat) where that lies near the starting structure, and from the starting structure too where the guess goes far. A few collinear magnetic orders are tried wherever a moment survives, and the relaxation keeps the starting symmetry unless such an order lowers it. All this is at 0 K, for perfectly ordered crystals, without zero-point energy, spin–orbit coupling, a Hubbard U or long-range dispersion forces. ABINIT's PAW files are the JTH set, which was made with PBE.", "caveats": ["With this program's PAW files, the formation energies of some oxides, nitrides and fluorides lay 0.04 to 0.07 eV per atom from another program's in tests.", "The real crystal is a cubic spinel that is mostly inverse, with Mg and Fe mixed on the octahedral sites. This is an ordered model of the wholly inverse one, in Imma, whose a and b axes lie at 45° to the cube's."]}, "values": {"volume_Å3_per_atom": 10.41, "density_g_per_cm3": 4.56, "formation_energy_eV_per_atom": -2.066, "band_gap_eV": 0.76, "least_direct_gap_eV": 1.24, "magnetic_order": "ferrimagnetic", "net_spin_moment_μB_per_formula_unit": 0.0, "largest_atomic_spin_moment_μB": 3.78}, "structure": {"cell": {"a": 5.894, "b": 5.929, "c": 8.342}, "sites": [["Mg", "4a", 0, 0, 0], ["Fe", "4c", 0.25, 0.25, 0.25], ["Fe", "4e", 0, 0.25, 0.6203], ["O", "8h", 0, 0.0124, 0.2493], ["O", "8i", 0.2419, 0.25, 0.0129]], "relaxed_in": "r²SCAN", "starting_structure": "a guess, made by putting its elements into the structure of NiFe2O4 from the Materials Project", "before_relaxation": {"space_group": "Imma", "cell": {"a": 5.936, "b": 5.939, "c": 8.341}, "sites": [["Mg", "4a", 0, 0, 0], ["Fe", "4c", 0.25, 0.25, 0.25], ["Fe", "4e", 0, 0.25, 0.6225], ["O", "8h", 0, 0.0135, 0.2477], ["O", "8i", 0.2404, 0.25, 0.0084]]}}, "notes_on_the_results": {"notes": ["Relaxed MgFe₂O₄: space group Imma, 14 atoms in the primitive cell, 10.41 Å³ per atom, 4.56 g/cm³", "Neighbours: Mg has 6 O (4 at 2.06 and 2 at 2.08 Å) [MgO₆ octahedron, angles 86 to 94°]. Fe1 has 6 O (2 at 1.98 and 4 at 2.04 Å) [FeO₆ octahedron]. Fe2 has 4 O (2 at 1.88 and 2 at 1.90 Å) [FeO₄ tetrahedron]. O1 has 3 Fe (1 at 1.90 and 2 at 2.04 Å) and 1 Mg at 2.08 Å. O2 has 2 Fe at 1.88 and 1.98 Å and 2 Mg at 2.06 Å. The shortest Fe–Fe distance is 2.95 Å, Mg–Fe 2.95 Å and Mg–Mg 2.96 Å.", "Formation energy: −2.066 eV per atom, from hcp Mg (space group P6_3/mmc), ferromagnetic bcc Fe (space group Im-3m) and O₂ molecules.", "Magnetism: ferrimagnetic, with no net moment. Spins are parallel out to 2.95 Å, and opposed in all of the Fe1–Fe2 pairs at 3.42 Å and in all at 3.48 Å. The moments within atomic spheres, whose radii are about 0.4 of each atom's shortest bond and so grow with it, are Fe1 3.78, Fe2 −3.59, O1 0.05, O2 −0.05 μB.", "This is the lowest state found from 13 collinear starts. On the structure relaxed from parallel spins, rougher runs with fewer k-points give the states these energies in meV per Fe, by the share of pairs that are opposed: this order (none of Fe1–Fe1 at 2.98 Å, all of Fe1–Fe2 at 3.44 Å, all at 3.51 Å and none of Fe2–Fe2 at 3.58 Å), −293; none of Fe1–Fe1 at 2.98 Å, all of Fe1–Fe2 at 3.44 Å, half at 3.51 Å and half of Fe2–Fe2 at 3.58 Å, −222; none of Fe1–Fe1 at 2.98 Å, none of Fe1–Fe2 at 3.44 Å, all at 3.51 Å and all of Fe2–Fe2 at 3.58 Å, −193; all of Fe1–Fe1 at 2.98 Å, half of Fe1–Fe2 at 3.44 Å, half at 3.51 Å and none of Fe2–Fe2 at 3.58 Å, −170; parallel, 0. With each relaxed and with the full k-points, this state lies 317 meV per Fe below parallel spins. The list leaves out further states, from −169 up.", "Band gap (r²SCAN): 0.76 eV, from the top of the valence bands at Γ in the spin of the positive moments to the bottom of the conduction bands at Γ in the other. The least direct gap within one spin is 1.24 eV, at Γ."]}, "run_times": {"this_calculation": ["The learned potential PET-OMat, first guess at the structure, which DFT may not use (14 atoms): 10 s on 4 vCPUs (AMD EPYC).", "ABINIT, r²SCAN single point, 18 runs: from 2.3 min (14 atoms, 3×3×3 k-mesh, spin-polarised, light settings) to 3.5 h (28 atoms, 36 k-points, spin-polarised, light settings) on 16 vCPUs, summing to 8.0 h.", "The learned potential PET-OMat, finite-difference Hessian to precondition DFT's relaxation, 2 runs (14 atoms): 8 to 11 s each on 4 vCPUs (AMD EPYC).", "ABINIT, r²SCAN relaxation, 2 runs (14 atoms, 4×4×4 k-mesh, spin-polarised): 14 min (2 steps) and 14 min (3 steps) on 16 vCPUs (Intel Xeon).", "ABINIT, r²SCAN single point with band energies (14 atoms, 5×5×5 k-mesh, bands at 158 k-points, spin-polarised): 10 min on 16 vCPUs (Intel Xeon).", "Together these used 139 vCPU-hours."]}}